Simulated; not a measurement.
{"formula": "Li2CuW2O8", "space_group": "P-1", "property": "magnetic ground state among collinear orders", "method": {"name": "r²SCAN", "program": "dft", "known_error": "On insulators without a U in our tests, it told rightly whether a magnet has a net moment or is an antiferromagnet in 124 of 135, missed measured ordered moments by 0.4 μB on average, and gave an order to 9 of 22 that really have none. Its competing phases and elements may have used one too. Put on one zero, their energies agreed within 0.13 meV per atom in nine of ten, but about one magnetic run in fifty ended in another state."}, "notes": ["The moments are spins alone, and a site's is that within a sphere whose radius is about 0.4 of its atom's shortest bond.", "A label such as O2 counts that element's sites, in the structure's order.", "The values with spin–orbit coupling rest on a further run, with no atom moved and the spins started along c. All the others leave it out."], "caution": "Some of these results are doubtful; see the notes after them.", "values": {"magnetic_order": "antiferromagnetic", "kind_of_order_is_decided_in_this_method": true, "net_moment_μB_per_formula_unit": 0.0, "site_moments_μB": {"Cu": [0.69, -0.69], "O2": [0.06, -0.06], "O3": [0.04, -0.04]}, "with_spin_orbit": {"sizes_of_spin_moments_μB": {"Cu": 0.69}}, "without_it_on_the_same_k_points": {"sizes_of_spin_moments_μB": {"Cu": 0.69}}, "list_of_orders": [{"order": "the ground state's order (spins opposed in none of the Cu–Cu pairs at 4.99 Å, all at 5.45 Å and none at 5.87 Å)", "energy_meV_per_magnetic_atom": -2.2}, {"order": "spins opposed in all of the Cu–Cu pairs at 4.99 Å, all at 5.45 Å and none at 5.87 Å", "energy_meV_per_magnetic_atom": -2.0}, {"order": "spins opposed in all of the Cu–Cu pairs at 4.99 Å, all at 5.45 Å and all at 5.87 Å", "energy_meV_per_magnetic_atom": -1.6}, {"order": "spins opposed in none of the Cu–Cu pairs at 4.99 Å, all at 5.45 Å and all at 5.87 Å", "energy_meV_per_magnetic_atom": -1.6}, {"order": "parallel spins", "energy_meV_per_magnetic_atom": 0}]}, "structure": {"cell": {"a": 4.992, "b": 5.451, "c": 5.873, "alpha": 71.35, "beta": 85.11, "gamma": 66.62}, "sites": [["Li", "2i", 0.4394, 0.0782, 0.2272], ["Cu", "1a", 0, 0, 0], ["W", "2i", 0.2243, 0.5395, 0.6616], ["O", "2i", 0.1599, 0.2926, 0.4309], ["O", "2i", 0.223, 0.229, 0.9102], ["O", "2i", 0.2603, 0.7511, 0.8234], ["O", "2i", 0.3549, 0.721, 0.3556]], "relaxed_in": "r²SCAN", "starting_structure": "a measured one from the Crystallography Open Database"}, "measured": ["The measured magnetic order is antiferromagnetic, collinear, doubling the 5.5 Å axis, at 1.5 K, by neutron diffraction, on a polycrystal (Ranjith et al., arXiv:1412.5578, 2014).", "The measured ordered moment of its Cu atoms is 0.65 μB, at 1.5 K, by neutron diffraction, on a polycrystal (Ranjith et al., arXiv:1412.5578, 2014).", "A real order can be non-collinear, or repeat over a longer distance than any of the few arrangements that are calculated.", "An ordered moment that is measured by neutrons includes the orbital part, and in an antiferromagnet is lowered by zero-point fluctuations of the spins, while a calculated one is the spin within a sphere."], "ground_state": {"method": "r²SCAN", "program": "dft", "energy_above_hull_meV_per_atom": 0}, "notes_on_the_results": {"notes": ["By their coarse meshes of k-points, the list's energies can be several meV off.", "Spins are parallel out to 4.99 Å, and opposed in all of the Cu–Cu pairs at 5.45 Å and in all at 5.75 Å. The spins form alternating (010) layers, 4.8 Å apart.", "This is the lowest state found from nine collinear starts. The list's distances and energies, per Cu, are from rougher runs with fewer k-points, on the structure relaxed from parallel spins. With the full k-points, and relaxed only where that promised a gain, this state lies 2.3 meV per Cu below parallel spins. Relaxing this order promised next to no gain, so its structure is the one to which the parallel start relaxed. The list leaves out further states, from −1.6 up.", "Without a U, the gap in r²SCAN of a compound with moments on an open d shell can be several times too narrow."]}}